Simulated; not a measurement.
{"formula": "Ta5Co", "space_group": "C2/m", "property": "plasma frequency and Fermi velocity", "method": {"name": "r²SCAN", "program": "The DFT code and BoltzTraP2 26.3.1", "known_error": "In our tests on 28 metals, its plasma frequencies missed the measured ones by 13% in the median and were mostly too high, most of all in the magnets Fe and FeSn, at 1.7 and 2.6 times the measured."}, "notes": ["BoltzTraP2 interpolated the bands from 13112 irreducible k-points. The sums over the Fermi surface are at 300 K, without spin–orbit coupling. The plasma frequency is Drude's, unscreened. All electrons are taken to have one mean free path λ, which isn't calculated. Correlations that make electrons heavier are left out.", "These are the figures of the magnetic order that is given, and can change much with that order.", "The remaining notes are on the crystal's structure and ground state.", "r²SCAN puts the magnetic metals Cr, Fe and Co too low in energy beside many of their compounds, so one that has been made can seem unstable, most of all where that element is among its competing phases.", "r²SCAN can give a metal moments that are too large, or that the real one lacks, and can choose the wrong order."], "caution": "The crystal's structure or ground state is in some doubt; see the notes after the results.", "values": {"plasma_frequency_eV": 4.04, "rms_fermi_velocity_1e5_m_per_s": 3.96, "resistivity_times_mean_free_path_1e-16_ohm_m2": 13.1, "lowest_plasma_frequency_eV": 2.99, "highest_plasma_frequency_eV": 4.97, "resistivity_times_mean_free_path_along_best_axis_1e-16_ohm_m2": 8.74, "resistivity_times_mean_free_path_along_worst_axis_1e-16_ohm_m2": 22.7}, "structure": {"cell": {"a": 10.292, "b": 3.274, "c": 6.327, "beta": 108.31}, "sites": [["Ta", "2a", 0, 0, 0], ["Ta", "4i", 0.3372, 0, 0.1759], ["Ta", "4i", 0.3408, 0, 0.6636], ["Co", "2c", 0, 0, 0.5]], "relaxed_in": "r²SCAN", "starting_structure": "a calculated one from the Alexandria database"}, "ground_state": {"method": "r²SCAN", "program": "dft", "energy_above_hull_meV_per_atom": 60, "magnetic_order": "antiferromagnetic", "kind_of_order_is_decided_in_this_method": false}, "notes_on_the_results": {"notes": ["The plasma frequency is 4.97 eV at 5° from c, 3.92 along b and 2.99 at 5° from the normal to the bc plane, with a root mean square of 4.04. On their own k-mesh, these sums have 0.67 states per eV and atom at the Fermi level.", "The resistivity times λ is 8.74 × 10⁻¹⁶ Ω m² at 4° from c, 14.0 along b and 22.7 at 4° from the normal to the bc plane, with a harmonic mean of 13.1.", "The remaining notes are on the crystal's structure and ground state.", "The magnetic order is undecided, since the lowest states are too close to rank with confidence.", "A non-collinear magnetic order, of which none was calculated, is likely to be lower.", "In its magnetic order, a distortion shifts atoms by up to 0.01 Å, which is averaged out in the structure that is given."]}, "run_times": {"this_property": ["r²SCAN single point with band energies, 88 runs (24 atoms, 288 k-points, spin-polarised): from 94 s (bands at 160 k-points) to 8.9 min (bands at 298 k-points) on 16 vCPUs, summing to 6.5 h.", "BoltzTraP2, band interpolation and Boltzmann transport, 4 runs (24 atoms, 36 bands): from 6 s (109 irreducible k-points) to 27 s (2,162 irreducible k-points) on 4 vCPUs (AMD EPYC), summing to 47 s.", "BoltzTraP2, band interpolation and Boltzmann transport, 2 runs (24 atoms, 36 bands): 90 s (6,122 irreducible k-points) and 10 min (13,112 irreducible k-points) on 32 vCPUs (Intel Xeon).", "Together these used 110 vCPU-hours."]}}